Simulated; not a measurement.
{"material": "amorphous Tb₀.₇Zr₀.₃O₁.₆₅ on GaAs", "family": "amorphous insulators on silicon, germanium and other cubic channels", "design": {"channel": "GaAs", "host": "Tb", "guest": "Zr", "share": 0.3, "nitrogen": 0}, "what": "one cell of amorphous Tb₀.₇Zr₀.₃O₁.₆₅", "formula": "Tb26Zr11O61", "method": "Quenched from the melt with the learned potential PET-MAD, which also gave the vibrations, and relaxed with its cell in r²SCAN (our DFT code). The gap with vibrations is from one snapshot, so its difference from the gap at rest is noisy. A gap is at Γ. It passes over one filled level for every 20 anions, and up to as many empty ones that are spread over fewer than ten atoms. The optical permittivity is from r²SCAN in VASP.", "check_against_measurements": {"summary": "This method failed its check, against internal photoemission from one group on 12 channels and photoemission from seven groups on silicon. Between channels, a change in the insulator's conduction edge over the channel's valence edge was 0.68 eV off (root mean square), where 0.5 was allowed and predicting no change gives 0.70. A change of insulator was 0.69 eV off for electrons, against 0.64, and 0.87 for holes, against 0.92. Without silica, both were about twice as far off as predicting no change. Against internal photoemission, the conduction edges of insulators other than silica lay 0.5 eV too low on silicon, on average, and 0.5 eV too high on germanium. Barriers for holes were 0.7 eV too high on average, and Al₂O₃'s and HfO₂'s on silicon 0.9 to 2.3 eV too high. Nine of the alloy channels weren't compared, SiGe among them. The channel's gap, which the barrier for electrons subtracts, is unchecked, as are the density, the permittivity and the bonds.", "properties": {}}, "known_limit": "Where our DFT code holds a lanthanide's 4f shell in the core, it uses pslibrary's PAW files with an added f projector. That projector was set by agreement with VASP, so a repeat in VASP isn't wholly independent.", "caveats": ["The learned potential treated Tb as Y. DFT has Tb with its 4f shell in the core, so the edges leave out any 4f levels.", "By our own rule, a cell is partly crystallised if its cations' strongest Bragg peak is over half a perfect crystal's. Glassy ones have 0.15 to 0.4 of it, and some lie between.", "The hybrid's gaps of these glasses can miss those of real films by about 2 eV either way. Silica's is 9.9 eV against a measured 8.9 (Afanas'ev and Stesmans, 2000)."], "quench_ps": 14.1, "partly_crystallised": false, "density_g_cm3": 6.997, "optical_permittivity_zz": 3.952, "gap_ev": {"r2scan": 4.248, "hse06": 5.25, "dielectric_dependent_pbe0": 6.022, "dielectric_dependent_pbe0_with_vibrations": 5.81}, "cations": {"Tb": {"anions_around": 6.077, "median_bond_angstrom": 2.292}, "Zr": {"anions_around": 6.273, "median_bond_angstrom": 2.133}}, "largest_force_left_ev_angstrom": 0.039, "structure_from_learned_potential": {"lattice_angstrom": [[11.307, 0.0, 0.0], [0.0, 11.307, 0.0], [0.0, 0.0, 11.307]], "sites_fractional": [["O", 0.1834, 0.5933, 0.3477], ["Tb", 0.2857, 0.5634, 0.5106], ["Tb", 0.5061, 0.6202, 0.0389], ["O", 0.1568, 0.4245, 0.5943], ["Tb", 0.9952, 0.5174, 0.3858], ["Tb", 0.7703, 0.5847, 0.864], ["O", 0.6687, 0.6743, 0.4646], ["O", 0.784, 0.1749, 0.5768], ["Zr", 0.2972, 0.2126, 0.0356], ["O", 0.3951, 0.4317, 0.4087], ["O", 0.0059, 0.8757, 0.428], ["O", 0.9037, 0.6304, 0.5317], ["O", 0.899, 0.3667, 0.2957], ["O", 0.0837, 0.1356, 0.381], ["Zr", 0.5007, 0.5582, 0.7427], ["Tb", 0.0527, 0.3896, 0.9961], ["O", 0.1493, 0.7986, 0.1176], ["O", 0.1145, 0.5272, 0.1154], ["O", 0.1097, 0.9493, 0.8875], ["Tb", 0.4195, 0.9443, 0.0699], ["O", 0.251, 0.0372, 0.0798], ["Tb", 0.655, 0.0328, 0.609], ["O", 0.1135, 0.5282, 0.8551], ["O", 0.8792, 0.5752, 0.0248], ["O", 0.9315, 0.8452, 0.0206], ["O", 0.9378, 0.7032, 0.8182], ["O", 0.8404, 0.13, 0.3305], ["O", 0.6463, 0.6044, 0.1826], ["O", 0.6907, 0.1206, 0.1423], ["Tb", 0.2504, 0.4298, 0.2212], ["O", 0.9275, 0.0891, 0.8457], ["Tb", 0.5699, 0.302, 0.8373], ["O", 0.1638, 0.6897, 0.5997], ["Tb", 0.4899, 0.3209, 0.5364], ["O", 0.2737, 0.1652, 0.8406], ["O", 0.4192, 0.5131, 0.177], ["O", 0.5908, 0.4862, 0.9063], ["Zr", 0.1597, 0.2615, 0.4948], ["Tb", 0.0243, 0.5908, 0.6904], ["O", 0.7689, 0.9491, 0.4732], ["Zr", 0.0007, 0.2207, 0.2423], ["Tb", 0.8778, 0.2864, 0.7088], ["Tb", 0.8264, 0.1521, 0.0018], ["O", 0.4274, 0.6692, 0.3685], ["Tb", 0.7983, 0.4658, 0.1661], ["Zr", 0.0963, 0.0939, 0.7718], ["O", 0.4591, 0.9653, 0.8868], ["Tb", 0.9064, 0.8934, 0.8132], ["O", 0.1368, 0.268, 0.1293], ["O", 0.2983, 0.8888, 0.3996], ["Tb", 0.7557, 0.2894, 0.4091], ["Zr", 0.3897, 0.0466, 0.744], ["O", 0.8945, 0.3113, 0.0756], ["O", 0.4466, 0.6771, 0.8605], ["O", 0.978, 0.0825, 0.1232], ["O", 0.6338, 0.4432, 0.445], ["Tb", 0.7893, 0.7446, 0.1179], ["Tb", 0.0554, 0.668, 0.9943], ["O", 0.6591, 0.6532, 0.7132], ["Zr", 0.5339, 0.5341, 0.3157], ["O", 0.7262, 0.9303, 0.7556], ["O", 0.6376, 0.368, 0.2198], ["Zr", 0.6834, 0.0184, 0.3097], ["O", 0.8616, 0.4039, 0.5227], ["Tb", 0.2251, 0.3772, 0.7859], ["O", 0.01, 0.9581, 0.6616], ["Tb", 0.2738, 0.745, 0.262], ["Tb", 0.5109, 0.7842, 0.4966], ["O", 0.1192, 0.3584, 0.3528], ["Tb", 0.9375, 0.0493, 0.4923], ["Tb", 0.1552, 0.8689, 0.5468], ["Tb", 0.8403, 0.7739, 0.4114], ["O", 0.7386, 0.8652, 0.253], ["O", 0.489, 0.9152, 0.6574], ["O", 0.3251, 0.2013, 0.5034], ["O", 0.4298, 0.647, 0.6086], ["Tb", 0.3913, 0.0618, 0.3757], ["O", 0.5498, 0.9683, 0.4347], ["O", 0.0439, 0.1893, 0.6125], ["Zr", 0.0832, 0.9516, 0.0593], ["O", 0.4097, 0.7701, 0.124], ["O", 0.6229, 0.4183, 0.6693], ["O", 0.2669, 0.3737, 0.9757], ["O", 0.8601, 0.481, 0.7347], ["Tb", 0.5771, 0.8232, 0.8136], ["O", 0.746, 0.2556, 0.857], ["O", 0.5745, 0.1936, 0.3826], ["O", 0.6697, 0.7381, 0.9667], ["O", 0.399, 0.4082, 0.7087], ["Zr", 0.5454, 0.2249, 0.1785], ["O", 0.5142, 0.1668, 0.6884], ["O", 0.2382, 0.0099, 0.6645], ["Zr", 0.7408, 0.5347, 0.5716], ["O", 0.3643, 0.2433, 0.2066], ["O", 0.0589, 0.2777, 0.8262], ["O", 0.5002, 0.0355, 0.2169], ["O", 0.8803, 0.6281, 0.272], ["O", 0.4818, 0.2176, 0.0039]]}, "structure_after_r2scan": {"lattice_angstrom": [[11.104, 0.056, 0.013], [0.056, 11.447, 0.073], [0.013, 0.073, 11.411]], "sites_fractional": [["O", 0.1812, 0.5866, 0.3503], ["Tb", 0.2903, 0.5594, 0.5167], ["Tb", 0.5034, 0.6189, 0.0383], ["O", 0.1374, 0.4269, 0.5863], ["Tb", 0.9952, 0.5124, 0.3949], ["Tb", 0.7712, 0.5848, 0.867], ["O", 0.6669, 0.6805, 0.4664], ["O", 0.7815, 0.1762, 0.5753], ["Zr", 0.2984, 0.2161, 0.038], ["O", 0.3928, 0.4297, 0.4025], ["O", 0.0091, 0.8756, 0.4376], ["O", 0.899, 0.6295, 0.5314], ["O", 0.9003, 0.3685, 0.2996], ["O", 0.0905, 0.1335, 0.3852], ["Zr", 0.4946, 0.5557, 0.7415], ["Tb", 0.0546, 0.3984, 0.997], ["O", 0.1524, 0.811, 0.1125], ["O", 0.1319, 0.5363, 0.1078], ["O", 0.1457, 0.9373, 0.879], ["Tb", 0.4114, 0.9397, 0.0704], ["O", 0.247, 0.0464, 0.0765], ["Tb", 0.6497, 0.0335, 0.6046], ["O", 0.1144, 0.522, 0.8476], ["O", 0.8908, 0.5717, 0.0236], ["O", 0.9351, 0.8373, 0.016], ["O", 0.9386, 0.7015, 0.8167], ["O", 0.8441, 0.1331, 0.3321], ["O", 0.6476, 0.6055, 0.1818], ["O", 0.6947, 0.1244, 0.148], ["Tb", 0.2526, 0.43, 0.2282], ["O", 0.9559, 0.0539, 0.8963], ["Tb", 0.5785, 0.2979, 0.8394], ["O", 0.1663, 0.6902, 0.5981], ["Tb", 0.4882, 0.3214, 0.5363], ["O", 0.2707, 0.1654, 0.838], ["O", 0.4251, 0.5044, 0.1736], ["O", 0.591, 0.4836, 0.9041], ["Zr", 0.1575, 0.2604, 0.4964], ["Tb", 0.0242, 0.5912, 0.6868], ["O", 0.7685, 0.9514, 0.4695], ["Zr", 0.0049, 0.2214, 0.2457], ["Tb", 0.8793, 0.2955, 0.6989], ["Tb", 0.8341, 0.1549, 0.0111], ["O", 0.4218, 0.6631, 0.3681], ["Tb", 0.8026, 0.469, 0.1687], ["Zr", 0.0986, 0.086, 0.7773], ["O", 0.4594, 0.9626, 0.8882], ["Tb", 0.8981, 0.887, 0.8153], ["O", 0.1409, 0.2776, 0.1308], ["O", 0.3033, 0.884, 0.4023], ["Tb", 0.7537, 0.2911, 0.4076], ["Zr", 0.3878, 0.0473, 0.7469], ["O", 0.8969, 0.3137, 0.0827], ["O", 0.4387, 0.671, 0.8595], ["O", 0.9864, 0.0848, 0.1328], ["O", 0.6308, 0.4479, 0.4482], ["Tb", 0.7915, 0.7441, 0.119], ["Tb", 0.0677, 0.6745, 0.9873], ["O", 0.6567, 0.6487, 0.714], ["Zr", 0.5327, 0.5322, 0.3137], ["O", 0.7205, 0.9278, 0.75], ["O", 0.6406, 0.3691, 0.2258], ["Zr", 0.6841, 0.02, 0.3088], ["O", 0.8579, 0.4049, 0.5243], ["Tb", 0.2157, 0.3666, 0.7779], ["O", 0.0044, 0.9632, 0.6707], ["Tb", 0.2626, 0.7434, 0.2641], ["Tb", 0.5006, 0.7901, 0.4868], ["O", 0.1177, 0.3525, 0.3528], ["Tb", 0.9388, 0.0504, 0.4944], ["Tb", 0.1612, 0.87, 0.5531], ["Tb", 0.8406, 0.7749, 0.4101], ["O", 0.7424, 0.8694, 0.25], ["O", 0.4819, 0.9182, 0.6551], ["O", 0.326, 0.2036, 0.5038], ["O", 0.4328, 0.6566, 0.6108], ["Tb", 0.3839, 0.0669, 0.3695], ["O", 0.5463, 0.975, 0.433], ["O", 0.0438, 0.1894, 0.617], ["Zr", 0.0797, 0.9583, 0.0414], ["O", 0.4075, 0.7647, 0.1283], ["O", 0.6148, 0.4148, 0.6731], ["O", 0.2669, 0.369, 0.9619], ["O", 0.8545, 0.4851, 0.7309], ["Tb", 0.5679, 0.8177, 0.8071], ["O", 0.7571, 0.2435, 0.852], ["O", 0.5718, 0.1947, 0.3787], ["O", 0.6693, 0.7377, 0.964], ["O", 0.377, 0.4287, 0.6783], ["Zr", 0.5468, 0.2276, 0.1824], ["O", 0.5109, 0.1698, 0.6931], ["O", 0.2371, 0.0174, 0.6605], ["Zr", 0.7359, 0.5396, 0.5727], ["O", 0.3636, 0.2389, 0.2106], ["O", 0.0444, 0.2699, 0.8307], ["O", 0.4991, 0.0345, 0.2129], ["O", 0.8826, 0.6289, 0.2732], ["O", 0.4859, 0.2239, 0.0079]]}, "run_times": ["r²SCAN and HSE06 on the channel's crystal in our DFT code (8 atoms): 46 s on 16 vCPUs (Intel Xeon).", "melt, quench and vibrations of the glass with PET-MAD, 6 runs (98 atoms): 1,712 to 2,643 s each on 4 vCPUs (AMD EPYC).", "r²SCAN relaxation of the glass in our DFT code, 6 runs (98 atoms): 150 to 511 s each on 16 vCPUs (AMD EPYC, Intel Xeon).", "levels of the glass in our DFT code, once with HSE06 and twice with dielectric-dependent PBE0, 6 runs (98 atoms): 192 to 451 s each on 16 vCPUs (AMD EPYC, Intel Xeon).", "melt and quench of the insulator on the channel with PET-MAD, 10 runs (222 atoms): 500 to 1,130 s each on 16 vCPUs (AMD EPYC, Intel Xeon).", "r²SCAN relaxation of the stack in our DFT code, 10 runs (222 atoms): 287 to 617 s each on 16 vCPUs (AMD EPYC, Intel Xeon)."]}